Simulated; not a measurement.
{"formula": "ZrO2", "space_group": "Pca2_1", "property": "point defect", "of": {"defect": "Ru on Zr's site"}, "method": {"name": "r²SCAN supercell at one k-point, searched from several starting structures in PBEsol, relaxed in VASP, given its energies by single points in our DFT code, corrected for its size, and set against HSE06's band edges, with VASP's changes of energy in a larger supercell of 192 atoms", "program": "VASP 6.6.1 for the supercells' structures, with our DFT code for their energies, our DFT code for the band edges and the permittivity, our DFT code for the search for higher spins, and pydefect 0.10.1 for the correction", "known_error": "Twenty-nine levels of Ti to Cu, nearly all in tetrahedral semiconductors, were 0.2 eV from measured ones on average, but both in gaps of over 3.5 eV were 0.8 too high; formation energies were 0.5 eV off for Schottky and Frenkel pairs, nearly all in halides, and a like calculation of neutral oxygen vacancies was 0.8 eV off; those tests had no larger supercell and no 4d or 5d guest. All those tests but the oxygen vacancies' had VASP's energies for the supercells, and not our DFT code's. For those energies the cells weren't relaxed again in our DFT code, which would usually change the energies only slightly. A capture's relaxation and emission peak are more sensitive to that."}, "notes": ["Charges from +4 to −4 were calculated, in a supercell of 96 atoms whose images lie 10.6 Å apart. There, at one mean-value k-point, away from Γ, VASP relaxed 100 defect structures with PBEsol, and then, with r²SCAN, the best at each charge that the defect held. A relaxation stops, often at its first step in the second functional, once it is predicted to gain under 4 meV more in the first or 8 meV in the second, and that gain is counted. One that runs out of steps may have up to 50 meV left. The size correction (after Kumagai and Oba) uses a static permittivity of 22 to 28 by axis.", "Where Ru has a partly filled d or f shell, its levels are less sure, since r²SCAN misplaces such a shell.", "The remaining notes are on the crystal's structure and ground state.", "The gap in r²SCAN is typically 20 to 30% too narrow, by our tests."], "caution": "Some of these results are doubtful; see the notes after them.", "values": {"host_band_gap_eV": 5.5, "stable_charges": null, "transition_levels": [{"charges": "+4/+3", "above_valence_band_eV": null, "below_conduction_band_eV": null}, {"charges": "+3/+2", "above_valence_band_eV": null, "below_conduction_band_eV": null}, {"charges": "+2/+1", "above_valence_band_eV": 1.01, "below_conduction_band_eV": 4.49}, {"charges": "+1/0", "above_valence_band_eV": 2.23, "below_conduction_band_eV": 3.27}, {"charges": "0/-1", "above_valence_band_eV": 2.9, "below_conduction_band_eV": 2.59}, {"charges": "-1/-2", "above_valence_band_eV": 3.81, "below_conduction_band_eV": 1.68}, {"charges": "-2/-4", "above_valence_band_eV": 4.43, "below_conduction_band_eV": 1.07}], "formation_energy_with_fermi_level_at_valence_band_top_eV": {"+4": null, "+3": null, "+2": -1.77, "+1": -0.76, "0": 1.47, "-1": 4.37, "-2": 8.19, "-3": 12.93, "-4": 17.04}, "formation_energy_with_fermi_level_in_mid_gap_eV": 1.47, "growth_for_these_energies": {"favours_the_defect": "most", "chemical_potentials_from_elements_at_0_K_eV": {"Ru": 0.0, "Zr": -7.6}, "in_equilibrium_with": ["solid RuO₂ from the Materials Project"]}, "unpaired_electrons": {"+4": null, "+3": 1, "+2": 2, "+1": 3, "0": 2, "-1": 1, "-2": 0, "-4": 0}, "capture_of_a_carrier": {"charge_before": -1, "captures": "hole", "zero_phonon_line_eV": 2.9, "relaxation_energy_eV": 0.81, "mean_phonon_energy_meV": 64, "huang_rhys_factor": 12.5, "classical_barrier_to_nonradiative_capture_eV": 1.36, "emission_peak_if_radiative_eV": 2.1, "emission_width_at_300_K_eV": 0.58}}, "structure": {"cell": {"a": 5.287, "b": 5.073, "c": 5.098}, "sites": [["Zr", "4a", 0.0306, 0.2336, 0], ["O", "4a", 0.1342, 0.4323, 0.3582], ["O", "4a", 0.2294, 0.9637, 0.7512]], "relaxed_in": "r²SCAN", "starting_structure": "a calculated one from the Materials Project"}, "ground_state": {"method": "r²SCAN", "program": "our DFT code", "energy_above_hull_meV_per_atom": 17, "magnetic_order": "none"}, "notes_on_the_results": {"notes": ["Aligned by the mean electrostatic potential, HSE06's valence-band top lies 0.73 eV below r²SCAN's, and its conduction-band bottom 0.38 eV above r²SCAN's, whose gap is 4.39 eV with the supercell's settings. Unless it is said below, a deep level stays put while those edges move, so its depth changes by that edge's shift.", "The formation energies and levels are from single points in our DFT code with r²SCAN, at the same k-point, on the structures that VASP relaxed: the perfect cell's and the defect's at charges of +4, +3, +2, +1, 0, −1, −2, −3 and −4. The elements' energies are our DFT code's too, as the chemical potentials are. The structures, the spins, the orbitals that decide which states count, the changes in the larger supercell and the relaxation that follows a capture are VASP's. So are r²SCAN's own gap and band edges above, and the energy by which the perfect crystal traps a carrier, which therefore compares only roughly with the energies here.", "With r²SCAN, VASP also relaxed the states that are stable or nearly so in a larger supercell, of 192 atoms whose images lie 14.4 Å apart, and corrected them likewise. That changed their energies by +0.16 eV at +3, +0.01 eV at +2, +0.02 eV at +1, 0.00 eV at 0, 0.00 eV at −1, +0.02 eV at −2, +0.05 eV at −3 and +0.10 eV at −4. The results include those changes, while the structures, the relaxation that follows a capture and the energy of any state that wasn't run there are the first cell's. Counting from the valence-band top, the first cell alone gave (+4/+3) at 0.33 eV; (+3/+2) at 0.62 eV; (+2/+1) at 1.00 eV; (+1/0) at 2.25 eV; (0/−1) at 2.91 eV; (−1/−2) at 3.79 eV; (−2/−4) at 4.39 eV. Not all of that is settled. A still larger cell might move (+3/+2) by up to as much again, either way.", "Not every state passed its checks in the larger supercell: at a charge of +4, a filled level lies too near an empty one there to be sure that it holds its electrons. So that cell gives no settled energy at a charge of +4. Any figure for that charge is only rough, and takes its change from the nearest states that passed, as +0.16 eV at +4. That leaves the list of stable charges and the levels (+4/+3) and (+3/+2) unsettled.", "The level (−2/−4) takes more than one electron at once (negative U), and there the charge −3 lies 0.31 eV higher.", "At a charge of −2, it has 6 O at 2.09 to 2.26 Å, where Zr had 7 O at 2.04 to 2.27 Å (of which 1 O is now 2.99 Å away), and lies 0.5 Å off the site. At a charge of −1, with one unpaired electron and 86% of the atoms' spin on one Ru, it has 6 O at 2.02 to 2.17 Å, where Zr had 7 O at 2.04 to 2.27 Å (of which 1 O is now 2.79 Å away), and lies 0.3 Å off the site. At a charge of 0, with two unpaired electrons and 80% of the atoms' spin on one Ru, it has 6 O at 1.92 to 2.14 Å, where Zr had 7 O at 2.04 to 2.27 Å (of which 1 O is now 2.86 Å away), and lies 0.3 Å off the site. At a charge of −4, it has 4 O at 2.02 to 2.10 Å, where Zr had 7 O at 2.04 to 2.27 Å (of which 3 O are now 2.93 to 3.49 Å away), and lies 1.0 Å off the site. At a charge of +1, with three unpaired electrons and 74% of the atoms' spin on one Ru, it has 6 O at 1.90 to 2.05 Å, where Zr had 7 O at 2.04 to 2.27 Å (of which 1 O is now 2.89 Å away), and lies 0.3 Å off the site.", "Where a closed shell's last filled and first empty orbitals lay close in energy and were at least partly localised, our DFT code relaxed it in r²SCAN both without spin and as a triplet, in the first supercell. For the charge of +4, where they lay 0.22 eV apart, the triplet puts a hole into the valence band, and so isn't counted as a state of the defect; its total energy is 0.04 eV lower than the closed shell's. With the true, wider gap the defect might hold such a triplet, so the spin at +4 is unsure in r²SCAN. The spins' order may differ in the larger supercell, where they weren't compared. No state with opposed spins and no net moment was sought.", "At a charge of −1 the defect can capture a hole from the valence-band top, which frees 2.90 eV. The atoms then move, by 1.7 amu^½ Å in mass-weighted distance, and give 0.81 eV to phonons, so the emission peaks at 2.10 eV. Of that relaxation, 0.30 eV is the correction for the cell's size, mostly for the ions' polarisation beyond it. The motion and its forces are only those within the cell. By the forces that set off that motion, the phonons' mean energy is 64 meV, and so the Huang–Rhys factor is 13. That makes the band 0.54 eV wide at half its height in the cold, and 0.58 eV at 300 K. The two states' parabolas cross 1.4 eV up, which is the classical barrier to capture without light. Any error in HSE06's gap passes into these energies. Stiff modes rule the phonons' mean energy, so the Huang–Rhys factor is a lower bound. This isn't the light of a transition within Ru's own d or f shells, which wasn't calculated. The hole is taken from its band's edge, though by this method it first traps itself in this crystal, by 0.52 eV, which would lower the zero-phonon line by as much. In our tests in GaN, this method's emission peaks were 0.15 to 0.9 eV too low.", "This method gives each carrier all of its band edge's move from r²SCAN to HSE06, or none of it, though a carrier may really take a part. Carriers that several atoms near the defect share, or that spread widely only in the larger supercell, are given none, which may leave the calculated state too low at a charge of +4, +3, +2 and +1. So the energy at a charge of +4 or +3 turns on that, and isn't settled. That leaves the same results unsettled.", "These numbers aren't settled, and are only for information. The charges that came out stable are +4, +3, +2, +1, 0, −1, −2 and −4. With the Fermi level at the valence-band top, the formation energy came out at −2.57 eV at a charge of +4 and −2.24 eV at +3. Counted from the valence-band top, the runs put the level (+4/+3) at 0.33 eV and the level (+3/+2) at 0.47 eV.", "O₂ is taken as no richer than at 1000 K and 1 bar, and all else is at 0 K. With the Fermi level less than 0.88 eV above the valence-band top, or less than 1.40 eV below the conduction-band bottom, its energy is below zero, so it would form until it had pushed the Fermi level back.", "By this method, the last hole at a charge of +4 and +3 is bound hardly more deeply, if at all, than one that traps itself in the perfect crystal, which gains 0.52 eV with its self-interaction avoided. So it may belong or pass to the host, and those charges may not be stable. Its structure at a charge of +4, +3 and +2 isn't described here, and may differ by bonds that are broken or made. Each charge's spin was chosen at a k-point that splits degenerate levels, and in PBEsol unless another came close there or a triplet was run as above, so a higher one may be the true one. Only the nearest neighbours are listed, so longer bonds may be left out. HSE06 often makes so wide a gap too narrow, by a few tenths of an eV or, in the widest, by over 2 eV, so levels may lie further from one edge or both than is given, and one just inside the true gap may be missed. The edges' error also passes into the formation energies of charged states, and of those with a shallow or localised carrier.", "The remaining notes are on the crystal's structure and ground state.", "The crystal lies 17 meV per atom above another structure of this formula, a measured one (COD 2300296) in space group P2_1/c."]}, "run_times": {"this_property": ["Our DFT code, r²SCAN single point, 11 runs: from 4 s (12 atoms, 72 k-points) to 79 s (96 atoms, 1 k-point, spin-polarised) on 4 vCPUs, summing to 7.3 min.", "Our DFT code, HSE06 single point with band energies (12 atoms, 36 k-points, bands at 8 k-points): 55 s on 16 vCPUs (Intel Xeon).", "Our DFT code, r²SCAN single point with band energies (12 atoms, 128 k-points, bands at 4 k-points): 6 s on 4 vCPUs (AMD EPYC).", "Our DFT code, r²SCAN DFPT Γ-point phonons, permittivity and Born charges with their ground state (12 atoms, 72 k-points, further k-points of its own for the field's response): 13 s on 16 vCPUs (AMD EPYC).", "pydefect, finite-size charge corrections, 96 runs: 2 to 3 s each on 4 vCPUs (AMD EPYC), summing to 3.9 min.", "Our DFT code, r²SCAN relaxation of a supercell's atoms, to compare its spins, 2 runs (96 atoms, 1 k-point): 2.1 min (2 steps) and 11 min (spin-polarised, 6 steps) on 4 vCPUs (Intel Xeon).", "Its runs, timed or not, include those on the perfect crystal, and any on an element, but not those behind its hull of competing phases."]}}